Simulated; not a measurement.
{"formula": "Rb2Ni3Se4", "space_group": "Fddd", "property": "relaxed structure and formation energy", "method": {"name": "r²SCAN", "program": "dft", "known_error": "On compounds other than oxides and halides in our tests, it missed measured formation enthalpies by 0.06 eV per atom and volumes by 1.6% on average. Its competing phases and elements may have used one too. Put on one zero, their energies agreed within 0.13 meV per atom in nine of ten, but about one magnetic run in fifty ended in another state."}, "notes": ["A learned potential took the relaxation's first steps, and DFT finished it. No distortion of lower symmetry was looked for, except any that an order of spins or orbitals brings, so the crystal may be unstable against one.", "The hull is built from a list of measured and predicted phases of these elements, in the same method. Most of those were relaxed by a learned potential and then loosely by DFT, which in a few left the potential's cell as it was.", "In our tests the cohesive energies of 22 transition metals missed by 0.4 eV per atom on average, and a compound carries its elements' errors in proportion.", "A label such as Ni1 counts that element's sites, in the structure's order.", "The formation energy is relative to bcc Rb, ferromagnetic fcc Ni and trigonal Se."], "values": {"formation_energy_eV_per_atom": -0.758, "energy_above_hull_meV_per_atom": 0, "cohesive_energy_eV_per_atom": 3.6, "band_gap_eV": 0.74, "gap_is_direct": false, "least_direct_gap_eV": 0.87, "density_g_per_cm3": 4.9, "volume_Å3_per_atom": 24.96, "magnetic_order": "none", "dimensions_of_bonding": 3, "is_polar": false, "nearest_neighbours_Å": {"Ni–Se": 2.32, "Rb–Se": 3.55}, "neighbours": {"Rb": "8 Se at 3.55 to 3.75 Å and 6 Ni (2 at 3.72, 2 at 3.73 and 2 at 3.74 Å)", "Ni1": "4 Se at 2.33 Å [NiSe₄ square, angles 82 to 98°]", "Ni2": "4 Se (2 at 2.32 and 2 at 2.33 Å) [NiSe₄ square, angles 82 to 99°]", "Se": "3 Ni (1 at 2.32 and 2 at 2.33 Å) and 4 Rb at 3.55 to 3.75 Å"}, "shortest_distances_of_other_pairs_Å": {"Ni–Ni": 3.03}, "lowest_mixture_of_other_formulas": [{"formula": "RbNi3Se3", "space_group": "P6_3/m", "share_of_atoms": 0.389, "formation_energy_eV_per_atom": -0.583, "structure_is_from": "Alexandria"}, {"formula": "RbNi2Se3", "space_group": "R-3m", "share_of_atoms": 0.333, "formation_energy_eV_per_atom": -0.648, "structure_is_by_analogy": true}, {"formula": "Rb2NiSe2", "space_group": "Immm", "share_of_atoms": 0.278, "formation_energy_eV_per_atom": -0.945, "structure_is_by_analogy": true}], "energy_above_that_mixture_meV_per_atom": -53}, "structure": {"origin_choice": 2, "cell": {"a": 6.056, "b": 10.578, "c": 28.05}, "sites": [["Rb", "16g", 0.125, 0.125, 0.5478], ["Ni", "8a", 0.125, 0.125, 0.125], ["Ni", "16g", 0.125, 0.125, 0.3746], ["Se", "32h", 0.1224, 0.2913, 0.0706]], "relaxed_in": "r²SCAN", "before_relaxation": {"source": "a calculated one from the Materials Project", "space_group": "Fddd", "origin_choice": 2, "cell": {"a": 6.064, "b": 10.566, "c": 27.886}, "sites": [["Rb", "16g", 0.125, 0.125, 0.5479], ["Ni", "8a", 0.125, 0.125, 0.125], ["Ni", "16g", 0.125, 0.125, 0.3746], ["Se", "32h", 0.1226, 0.2915, 0.0702]]}}, "notes_on_the_results": {"notes": ["Through its 4 Se, each Ni shares edges with 4 Ni. That count leaves out Rb.", "Another structure of this formula, one built by analogy with a form of Cs₂Ni₃Se₄, in space group Fmmm, is level with the crystal, and has nearly the same volume.", "The relaxed crystal is itself among the listed phases, one from the Materials Project, and the Materials Project or the COD lists a sample in its space group.", "No lower state came from starting with parallel spins.", "The band gap is indirect, from a point near k = (0.67, 0, 0) to a point near k = (0.21, 0.65, 0). The least direct gap lies at a point near k = (0.27, 0.78, 0). Here k is in the reciprocal axes of the conventional cell.", "At its size, the gap in r²SCAN is typically 20 to 40% too narrow, by our tests, and can be under half the real one."]}, "run_times": {"relaxation_and_ground_state": ["r²SCAN single point, 4 runs (18 atoms): from 17 s (36 k-points, light settings) to 39 s (36 k-points, spin-polarised, light settings) on 4 vCPUs (AMD EPYC), summing to 2.1 min.", "r²SCAN relaxation (18 atoms, 40 k-points, 5 steps): 28 s on 16 vCPUs (Intel Xeon).", "r²SCAN single point with band energies, 3 runs (18 atoms, 75 k-points): from 13 s (bands at 15 k-points) to 25 s (bands at 68 k-points) on 16 vCPUs (AMD EPYC), summing to 59 s.", "Together these used 32 vCPU-minutes."]}}